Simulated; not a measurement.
{"fragment": "SiH3", "formula": "SiH3", "covered_by": "CO*, 10 in the cell, or 8.6 a nm²", "face": "NiSi(111)", "about": "Part of a network of reactions for the thermal atomic layer deposition of NiSi on itself. The slab was cut from the crystal at rev-vdW-DF2's lattice (a = 5.156, b = 3.364, c = 5.600 Å), and is 8.2 Å thick, with its lowest 57% of atoms held and Ni and Si outermost. In rev-vdW-DF2 it had the lowest surface energy, by only 1 to 3%, of 39 endings of 9 low-index faces that aren't polar, each in its smallest cell, at chemical potentials midway between those of the film's equilibria with its two neighbouring solids. In rev-vdW-DF2's tests of this slab with Cl, CO and an adatom, a finer k-mesh than the energies' moved an energy of adsorption by up to 0.01 eV (0.8%), a wider cell (where the site was the same) by 0.009 eV (0.7%), and more held layers by 0.03 eV (2.3%), where the percentages are of those energies' mean size.", "method": "Plane-wave PAW DFT in our DFT code. rev-vdW-DF2 made the structures and vibrations, from starts that learned potentials proposed, and r²SCAN+rVV10, optB88-vdW and RPBE are single points on those structures. optB88-vdW is close kin to rev-vdW-DF2, so their agreement shows little. RPBE has no dispersion, so it binds large fragments too weakly, to the slab and to each other. A star marks what is adsorbed. Energies are electronic, with no zero-point energy unless they say so. PET-MAD ran with D3 dispersion. The slab is Ni42Si48, with its lowest 51 atoms held, in a cell of 1.16 nm² by 25 Å, with a dipole correction. Its k-mesh is 2×2 shifted for structures and 3×3 shifted for energies, which are extrapolated from a Gaussian smearing of 0.2 eV. Each energy had a search for lower electronic states. rev-vdW-DF2's also tested for a magnet, and the other methods have spin only where it found one. In a bond or a structure the slab's atoms are marked (s) and the layer's (l), and z is from the slab's highest atom under the layer alone. Atoms count as bonded within 1.22 times the sum of their covalent radii plus 0.1 Å, and hollows of different stacking aren't told apart. Wavenumbers are with the slab held still, so by the reduced mass the stretch of a bond to one of its atoms is too low, by up to about half where that atom is much the lighter. The layer is held still too, so the stretch of a heavy atom's bond to one of its light atoms can be several times too low. The layer's copies are spectators, and whatever the equation names is added to them. Every structure has that same count, which stay whole on the slab but are arranged anew, and its energy is taken against the layer alone, as its own search arranged it, which needn't be the lowest way. What is added can squeeze the spectators into the rest of a small cell, which can cost more than on a wide face at this coverage. Only a metal atom that is added, bare or in a complex, may bond to spectators, and not if one of its ligands is their like. Any other bond to one counts as another species, and so as another step. Whether such a layer would form, or last at a process's temperature, isn't tested here.", "the_layer_alone_in_rev-vdW-DF2": {"copies_by_their_bonds": {"C to 1 Ni": 6, "C to 2 Si": 2, "C to 1 Ni and 3 Si; O to 1 Si": 2}, "it_rebuilds_the_face": "It moves atoms of the slab by up to about 0.8 Å."}, "known_errors": ["Against 9 binding energies of H, O and small molecules on Ru, Rh and Ir, derived from measurements, the mean absolute error was 0.33 eV (29% of the mean size) in rev-vdW-DF2, 0.49 (43%) in r²SCAN+rVV10, 0.33 (29%) in optB88-vdW and 0.29 (25%) in RPBE. In rev-vdW-DF2, all of them were too strong. RPBE's error is mostly that of NH₃ and two alkanes, which it binds too weakly or not at all. In rev-vdW-DF2, 7 differences between them of over 0.2 eV (0.61 on average) were 25% off, and 100% had the right sign. So rev-vdW-DF2 missed our pass mark (0.2 eV and 25%, with differences under 50% off and 85% right in sign). Trends between faces are barely tested. No measured case had a halogen, a precursor or a large ligand, or was on Mo or a compound.", "That check is of clean faces. Among spectators only two values were checked, water's binding among O on Ru and CO's barrier to burning among O on Rh (with 0.44 of a layer, against the measured 0.5), and the mean absolute error was 0.18 eV (20% of the mean size) in rev-vdW-DF2, 0.33 (37%) in r²SCAN+rVV10, 0.18 (21%) in optB88-vdW and 0.27 (30%) in RPBE. These are too few for a pass.", "A lower arrangement may exist. A fragment that is no step's reactant has seldom had such a start.", "Of 161 random states and tops on covered faces, a search twice as long from another seed found one lower by over 0.1 eV for 29 (18%), by 1.12 eV at most, and only a higher one for 25. It found one for 1 of the 2 that had none.", "In 14 random cases with no spin in the narrower cells, VASP's r²SCAN+rVV10 gave the saddles' heights over their two ends within 0.008 eV of this program's on average (1.0% of their mean size), and 0.04 eV at worst."], "search": "The learned potential PET-MAD relaxed 118 starts, and then 64 changes to the lowest. Some were set aside, as it bonded to a spectator (17 starts); two spectators came within bonding distance (6 starts). Another learned potential relaxed the lowest again. DFT relaxed 3 of the proposed structures.", "reaction": "SiH4(g) → SiH3* + 0.5 H2(g)", "its_energy_eV": {"covered": {"rev-vdW-DF2": -0.41, "r²SCAN+rVV10": -0.37, "optB88-vdW": -0.43, "RPBE": 0.23, "range": "0.66 eV, 183% of their mean size (0.06 eV without RPBE)", "signs": "differ, but only by RPBE's"}, "clean": {"rev-vdW-DF2": -0.88, "r²SCAN+rVV10": -0.97, "optB88-vdW": -0.89, "RPBE": -0.53}}, "rise_from_the_clean_face_eV": {"rev-vdW-DF2": 0.46, "r²SCAN+rVV10": 0.6, "optB88-vdW": 0.46, "RPBE": 0.76, "range": "0.30 eV, 53% of their mean size (0.14 eV without RPBE)", "signs": "agree"}, "in_rev-vdW-DF2": {"bonded": "Si to 1 Si", "bonded_on_the_clean_face": "Si to 1 Si", "bonds_to_the_slab_Å": {"Si1–Si(s)": [2.38]}, "own_bonds_Å": {"Si1–H2": 1.49, "Si1–H3": 1.49, "Si1–H4": 1.49}, "bader_charge_e": 0.2, "bader_charges_e": {"Si1": 2.08, "H2": -0.63, "H3": -0.64, "H4": -0.62}, "work_function_eV": {"the_layer_alone": 5.61, "with_it": 5.56}, "wavenumbers_cm-1": "119 134 177 276 476 506 833 894 917 2175 2198 2221", "to_the_nearest_spectators_Å": ["H2–O(l) 2.54", "H3–C(l) 2.57", "Si1–O(l) 3.22"], "structure_Å": "Si1 0.00 0.00 2.21; H2 0.64 1.32 2.45; H3 -1.47 0.18 2.26; H4 0.44 -0.97 3.25; Si(s) 0.63 -0.64 0.00; O(l) -0.11 3.71 2.03; C(l) -3.95 0.34 1.61; O(l) -1.57 -2.80 2.06"}, "notes_on_the_results": {"doubts": ["SiH3*, with the layer, moves an atom of the slab by about 0.78 Å, so it doesn't simply lie on the face as that was cut."]}, "run_times": ["a search for a fragment's layers with the learned potential PET-MAD (132 atoms): 4,384 s on 16 vCPUs (AMD EPYC).", "anneals by molecular dynamics, and relaxations with a learned potential, and not DFT (110 atoms): 133 s on one shared H100.", "relaxations with a learned potential, and not DFT, 2 runs (110 to 114 atoms): 1 to 2 s each on one shared H100.", "rev-vdW-DF2 relaxation of a slab in our DFT code, 8 runs (110 to 114 atoms): 85 to 469 s each on 16 vCPUs (AMD EPYC, Intel Xeon).", "rev-vdW-DF2 single point on a slab in our DFT code, with a search for lower electronic states, 3 runs (110 to 114 atoms): 34 to 464 s each on 16 vCPUs (AMD EPYC, Intel Xeon).", "a search for a fragment's poses with the learned potential PET-MAD (94 atoms): 210 s on 16 vCPUs (AMD EPYC).", "a search for a fragment's poses among spectators with the learned potential PET-MAD (114 atoms): 811 s on 16 vCPUs (Intel Xeon).", "r²SCAN+rVV10 single point on a slab in our DFT code, with a search for lower electronic states, 2 runs (110 to 114 atoms): 173 to 182 s each on 16 vCPUs (AMD EPYC).", "optB88-vdW single point on a slab in our DFT code, with a search for lower electronic states, 2 runs (110 to 114 atoms): 62 to 83 s each on 16 vCPUs (AMD EPYC).", "RPBE single point on a slab in our DFT code, with a search for lower electronic states, 2 runs (110 to 114 atoms): 45 to 70 s each on 16 vCPUs (AMD EPYC, Intel Xeon).", "rev-vdW-DF2 force constants of an adsorbate by finite differences in our DFT code (114 atoms): 588 s on 16 vCPUs (Intel Xeon)."]}